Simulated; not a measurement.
{"series": "on α-cristobalite SiO₂(101) with 4.9 single silanols per nm²: Si(nPr)(OMe)₃ binds at O–H and loses L as HL", "what_changes": "which ligand L reacts", "about": "These values are gathered from the members' own records, and the series may have further members that aren't given here. A pair of members is compared in the methods that have both. The methods disagree on it if two put it in opposite orders, each by more than any stated margin, and it's otherwise too close to tell if one is within that margin. Signs are counted likewise. A percentage is null where the mean size is within the margin. Agreement between methods doesn't show that they're right.", "quantities": [{"quantity": "the barrier from the lowest earlier minimum on the surface to the saddle, in eV", "methods_and_checks": [{"for": ["OMe"], "about": "Plane-wave PAW DFT on slabs in the DFT code, with no zero-point terms. A learned potential proposed the structures, r²SCAN+rVV10 converged them, and any other method is a single point on those. This sort of step missed our check against measurements. Against 4 measured apparent activation energies, of silanes with silica's OH and of water with Al–CH₃, with zero-point terms added, r²SCAN+rVV10 was off by 0.27 eV on average (31% of their mean size), and too low in 2. On the same structures the error was 0.26 eV (30%) in HSE06-D3(BJ), 0.28 eV (33%) in rev-vdW-DF2, 0.48 eV (56%) in RPBE. Of 5 differences over 0.3 eV between those cases, r²SCAN+rVV10 had the right sign in 3, and was off by 0.45 eV (55%) on average. One reference was measured in supercritical CO₂, and one is our slope through two measured rates. No barrier of a metal precursor, or on a nitride, was checked. As a rough test of energies, one molecule's ligand exchanges in r²SCAN+rVV10 released this share of a whole cycle's measured heat, which includes the film's condensation: 72% for Al₂O₃. RPBE has no dispersion term, so can put a state that dispersion binds, as it does a large adsorbed molecule, far too high. The methods' agreement is therefore also counted without it."}, {"for": ["nPr"], "about": "Plane-wave PAW DFT on slabs in the DFT code, with no zero-point terms. A learned potential proposed the structures, r²SCAN+rVV10 converged them, and any other method is a single point on those. This sort of step missed our check against measurements. Against 4 measured apparent activation energies, of silanes with silica's OH and of water with Al–CH₃, with zero-point terms added, r²SCAN+rVV10 was off by 0.27 eV on average (31% of their mean size), and too low in 2. On the same structures the error was 0.26 eV (30%) in HSE06-D3(BJ), 0.28 eV (33%) in rev-vdW-DF2, 0.48 eV (56%) in RPBE. Of 5 differences over 0.3 eV between those cases, r²SCAN+rVV10 had the right sign in 3, and was off by 0.45 eV (55%) on average. One reference was measured in supercritical CO₂, and one is our slope through two measured rates. No barrier of a metal precursor, or on a nitride, was checked. As a rough test of energies, one molecule's ligand exchanges in r²SCAN+rVV10 released this share of a whole cycle's measured heat, which includes the film's condensation: 72% for Al₂O₃. RPBE has no dispersion term, so can put a state that dispersion binds, as it does a large adsorbed molecule, far too high. The methods' agreement is therefore also counted without it. A value “on a cluster” is a hybrid's on the slab, corrected to the named method on a cluster that is cut from it, and so isn't independent of that hybrid's."}], "members": [{"member": "OMe", "note": "Its own record lists a doubt.", "r²SCAN+rVV10": 0.98, "HSE06-D3(BJ)": 1.09, "rev-vdW-DF2": 0.99, "RPBE": 1.85, "ωB97M-V": 1.11}, {"member": "nPr", "note": "Its own record lists a doubt.", "r²SCAN+rVV10": 2.04, "CCSD(T) on a cluster": 2.29, "HSE06-D3(BJ)": 2.14, "rev-vdW-DF2": 2.02, "RPBE": 2.06, "ωB97M-V": 2.23}], "agreement": {"margin": 0.03, "all methods but RPBE and CCSD(T) on a cluster": {"on_each_member's_sign": {"agree": 2, "disagree": 0}, "on_each_pair's_order": {"agree": 1, "disagree": 0}}, "all methods": {"on_each_member's_sign": {"agree": 2, "disagree": 0}, "on_each_pair's_order": {"agree": 1, "disagree": 0}}, "HSE06-D3(BJ) against r²SCAN+rVV10": {"on_each_member's_sign": {"agree": 2, "disagree": 0}, "on_each_pair's_order": {"agree": 1, "disagree": 0}, "mean_difference": 0.105, "mean_absolute_difference_as_percent_of_the_mean_size": 7.0, "mean_absolute_difference_in_changes_between_members_as_percent_of_their_mean_size": 0.9}, "rev-vdW-DF2 against r²SCAN+rVV10": {"on_each_member's_sign": {"agree": 2, "disagree": 0}, "on_each_pair's_order": {"agree": 1, "disagree": 0}, "mean_difference": -0.005, "mean_absolute_difference_as_percent_of_the_mean_size": 1.0, "mean_absolute_difference_in_changes_between_members_as_percent_of_their_mean_size": 2.8}, "ωB97M-V against r²SCAN+rVV10": {"on_each_member's_sign": {"agree": 2, "disagree": 0}, "on_each_pair's_order": {"agree": 1, "disagree": 0}, "mean_difference": 0.16, "mean_absolute_difference_as_percent_of_the_mean_size": 10.6, "mean_absolute_difference_in_changes_between_members_as_percent_of_their_mean_size": 5.7}, "RPBE against r²SCAN+rVV10": {"on_each_member's_sign": {"agree": 2, "disagree": 0}, "on_each_pair's_order": {"agree": 1, "disagree": 0}, "mean_difference": 0.445, "mean_absolute_difference_as_percent_of_the_mean_size": 29.5, "mean_absolute_difference_in_changes_between_members_as_percent_of_their_mean_size": 80.2}}}, {"quantity": "the largest rise on the whole way from the reactants to the products, any desorption included, in eV", "methods_and_checks": [{"for": ["OMe"], "about": "Plane-wave PAW DFT on slabs in the DFT code, with no zero-point terms. A learned potential proposed the structures, r²SCAN+rVV10 converged them, and any other method is a single point on those. This sort of step missed our check against measurements. Against 4 measured apparent activation energies, of silanes with silica's OH and of water with Al–CH₃, with zero-point terms added, r²SCAN+rVV10 was off by 0.27 eV on average (31% of their mean size), and too low in 2. On the same structures the error was 0.26 eV (30%) in HSE06-D3(BJ), 0.28 eV (33%) in rev-vdW-DF2, 0.48 eV (56%) in RPBE. Of 5 differences over 0.3 eV between those cases, r²SCAN+rVV10 had the right sign in 3, and was off by 0.45 eV (55%) on average. One reference was measured in supercritical CO₂, and one is our slope through two measured rates. No barrier of a metal precursor, or on a nitride, was checked. As a rough test of energies, one molecule's ligand exchanges in r²SCAN+rVV10 released this share of a whole cycle's measured heat, which includes the film's condensation: 72% for Al₂O₃. RPBE has no dispersion term, so can put a state that dispersion binds, as it does a large adsorbed molecule, far too high. The methods' agreement is therefore also counted without it."}, {"for": ["nPr"], "about": "Plane-wave PAW DFT on slabs in the DFT code, with no zero-point terms. A learned potential proposed the structures, r²SCAN+rVV10 converged them, and any other method is a single point on those. This sort of step missed our check against measurements. Against 4 measured apparent activation energies, of silanes with silica's OH and of water with Al–CH₃, with zero-point terms added, r²SCAN+rVV10 was off by 0.27 eV on average (31% of their mean size), and too low in 2. On the same structures the error was 0.26 eV (30%) in HSE06-D3(BJ), 0.28 eV (33%) in rev-vdW-DF2, 0.48 eV (56%) in RPBE. Of 5 differences over 0.3 eV between those cases, r²SCAN+rVV10 had the right sign in 3, and was off by 0.45 eV (55%) on average. One reference was measured in supercritical CO₂, and one is our slope through two measured rates. No barrier of a metal precursor, or on a nitride, was checked. As a rough test of energies, one molecule's ligand exchanges in r²SCAN+rVV10 released this share of a whole cycle's measured heat, which includes the film's condensation: 72% for Al₂O₃. RPBE has no dispersion term, so can put a state that dispersion binds, as it does a large adsorbed molecule, far too high. The methods' agreement is therefore also counted without it. A value “on a cluster” is a hybrid's on the slab, corrected to the named method on a cluster that is cut from it, and so isn't independent of that hybrid's."}], "members": [{"member": "OMe", "note": "Its own record lists a doubt.", "r²SCAN+rVV10": 0.98, "HSE06-D3(BJ)": 1.09, "rev-vdW-DF2": 0.99, "RPBE": 1.85, "ωB97M-V": 1.11}, {"member": "nPr", "note": "Its own record lists a doubt.", "r²SCAN+rVV10": 2.04, "CCSD(T) on a cluster": 2.29, "HSE06-D3(BJ)": 2.14, "rev-vdW-DF2": 2.02, "RPBE": 2.06, "ωB97M-V": 2.23}], "agreement": {"margin": 0.03, "all methods but RPBE and CCSD(T) on a cluster": {"on_each_member's_sign": {"agree": 2, "disagree": 0}, "on_each_pair's_order": {"agree": 1, "disagree": 0}}, "all methods": {"on_each_member's_sign": {"agree": 2, "disagree": 0}, "on_each_pair's_order": {"agree": 1, "disagree": 0}}, "HSE06-D3(BJ) against r²SCAN+rVV10": {"on_each_member's_sign": {"agree": 2, "disagree": 0}, "on_each_pair's_order": {"agree": 1, "disagree": 0}, "mean_difference": 0.105, "mean_absolute_difference_as_percent_of_the_mean_size": 7.0, "mean_absolute_difference_in_changes_between_members_as_percent_of_their_mean_size": 0.9}, "rev-vdW-DF2 against r²SCAN+rVV10": {"on_each_member's_sign": {"agree": 2, "disagree": 0}, "on_each_pair's_order": {"agree": 1, "disagree": 0}, "mean_difference": -0.005, "mean_absolute_difference_as_percent_of_the_mean_size": 1.0, "mean_absolute_difference_in_changes_between_members_as_percent_of_their_mean_size": 2.8}, "ωB97M-V against r²SCAN+rVV10": {"on_each_member's_sign": {"agree": 2, "disagree": 0}, "on_each_pair's_order": {"agree": 1, "disagree": 0}, "mean_difference": 0.16, "mean_absolute_difference_as_percent_of_the_mean_size": 10.6, "mean_absolute_difference_in_changes_between_members_as_percent_of_their_mean_size": 5.7}, "RPBE against r²SCAN+rVV10": {"on_each_member's_sign": {"agree": 2, "disagree": 0}, "on_each_pair's_order": {"agree": 1, "disagree": 0}, "mean_difference": 0.445, "mean_absolute_difference_as_percent_of_the_mean_size": 29.5, "mean_absolute_difference_in_changes_between_members_as_percent_of_their_mean_size": 80.2}}}, {"quantity": "the saddle's energy from the gas, in eV", "methods_and_checks": [{"for": ["OMe"], "about": "Plane-wave PAW DFT on slabs in the DFT code, with no zero-point terms. A learned potential proposed the structures, r²SCAN+rVV10 converged them, and any other method is a single point on those. This sort of step missed our check against measurements. Against 4 measured apparent activation energies, of silanes with silica's OH and of water with Al–CH₃, with zero-point terms added, r²SCAN+rVV10 was off by 0.27 eV on average (31% of their mean size), and too low in 2. On the same structures the error was 0.26 eV (30%) in HSE06-D3(BJ), 0.28 eV (33%) in rev-vdW-DF2, 0.48 eV (56%) in RPBE. Of 5 differences over 0.3 eV between those cases, r²SCAN+rVV10 had the right sign in 3, and was off by 0.45 eV (55%) on average. One reference was measured in supercritical CO₂, and one is our slope through two measured rates. No barrier of a metal precursor, or on a nitride, was checked. As a rough test of energies, one molecule's ligand exchanges in r²SCAN+rVV10 released this share of a whole cycle's measured heat, which includes the film's condensation: 72% for Al₂O₃. RPBE has no dispersion term, so can put a state that dispersion binds, as it does a large adsorbed molecule, far too high. The methods' agreement is therefore also counted without it."}, {"for": ["nPr"], "about": "Plane-wave PAW DFT on slabs in the DFT code, with no zero-point terms. A learned potential proposed the structures, r²SCAN+rVV10 converged them, and any other method is a single point on those. This sort of step missed our check against measurements. Against 4 measured apparent activation energies, of silanes with silica's OH and of water with Al–CH₃, with zero-point terms added, r²SCAN+rVV10 was off by 0.27 eV on average (31% of their mean size), and too low in 2. On the same structures the error was 0.26 eV (30%) in HSE06-D3(BJ), 0.28 eV (33%) in rev-vdW-DF2, 0.48 eV (56%) in RPBE. Of 5 differences over 0.3 eV between those cases, r²SCAN+rVV10 had the right sign in 3, and was off by 0.45 eV (55%) on average. One reference was measured in supercritical CO₂, and one is our slope through two measured rates. No barrier of a metal precursor, or on a nitride, was checked. As a rough test of energies, one molecule's ligand exchanges in r²SCAN+rVV10 released this share of a whole cycle's measured heat, which includes the film's condensation: 72% for Al₂O₃. RPBE has no dispersion term, so can put a state that dispersion binds, as it does a large adsorbed molecule, far too high. The methods' agreement is therefore also counted without it. A value “on a cluster” is a hybrid's on the slab, corrected to the named method on a cluster that is cut from it, and so isn't independent of that hybrid's."}], "members": [{"member": "OMe", "note": "Its own record lists a doubt.", "r²SCAN+rVV10": -0.1, "HSE06-D3(BJ)": -0.03, "rev-vdW-DF2": -0.01, "RPBE": 1.77, "ωB97M-V": 0.05}, {"member": "nPr", "note": "Its own record lists a doubt.", "r²SCAN+rVV10": 0.89, "CCSD(T) on a cluster": 1.12, "HSE06-D3(BJ)": 0.95, "rev-vdW-DF2": 0.97, "RPBE": 2.06, "ωB97M-V": 1.07}], "agreement": {"margin": 0.03, "all methods but RPBE and CCSD(T) on a cluster": {"on_each_member's_sign": {"agree": 1, "disagree": 1}, "on_each_pair's_order": {"agree": 1, "disagree": 0}}, "all methods": {"on_each_member's_sign": {"agree": 1, "disagree": 1}, "on_each_pair's_order": {"agree": 1, "disagree": 0}}, "HSE06-D3(BJ) against r²SCAN+rVV10": {"on_each_member's_sign": {"agree": 1, "disagree": 0, "too_close_to_tell": 1}, "on_each_pair's_order": {"agree": 1, "disagree": 0}, "mean_difference": 0.065, "mean_absolute_difference_as_percent_of_the_mean_size": 13.1, "mean_absolute_difference_in_changes_between_members_as_percent_of_their_mean_size": 1.0}, "rev-vdW-DF2 against r²SCAN+rVV10": {"on_each_member's_sign": {"agree": 1, "disagree": 0, "too_close_to_tell": 1}, "on_each_pair's_order": {"agree": 1, "disagree": 0}, "mean_difference": 0.085, "mean_absolute_difference_as_percent_of_the_mean_size": 17.2, "mean_absolute_difference_in_changes_between_members_as_percent_of_their_mean_size": 1.0}, "ωB97M-V against r²SCAN+rVV10": {"on_each_member's_sign": {"agree": 1, "disagree": 1}, "on_each_pair's_order": {"agree": 1, "disagree": 0}, "mean_difference": 0.165, "mean_absolute_difference_as_percent_of_the_mean_size": 33.3, "mean_absolute_difference_in_changes_between_members_as_percent_of_their_mean_size": 3.0}, "RPBE against r²SCAN+rVV10": {"on_each_member's_sign": {"agree": 1, "disagree": 1}, "on_each_pair's_order": {"agree": 1, "disagree": 0}, "mean_difference": 1.52, "mean_absolute_difference_as_percent_of_the_mean_size": 307.1, "mean_absolute_difference_in_changes_between_members_as_percent_of_their_mean_size": 70.7}}}, {"quantity": "the adsorption energy, in eV", "methods_and_checks": [{"for": ["OMe"], "about": "Plane-wave PAW DFT on slabs in the DFT code, with no zero-point terms. A learned potential proposed the structures, r²SCAN+rVV10 converged them, and any other method is a single point on those. This sort of step missed our check against measurements. Against 4 measured apparent activation energies, of silanes with silica's OH and of water with Al–CH₃, with zero-point terms added, r²SCAN+rVV10 was off by 0.27 eV on average (31% of their mean size), and too low in 2. On the same structures the error was 0.26 eV (30%) in HSE06-D3(BJ), 0.28 eV (33%) in rev-vdW-DF2, 0.48 eV (56%) in RPBE. Of 5 differences over 0.3 eV between those cases, r²SCAN+rVV10 had the right sign in 3, and was off by 0.45 eV (55%) on average. One reference was measured in supercritical CO₂, and one is our slope through two measured rates. No barrier of a metal precursor, or on a nitride, was checked. As a rough test of energies, one molecule's ligand exchanges in r²SCAN+rVV10 released this share of a whole cycle's measured heat, which includes the film's condensation: 72% for Al₂O₃. RPBE has no dispersion term, so can put a state that dispersion binds, as it does a large adsorbed molecule, far too high. The methods' agreement is therefore also counted without it."}, {"for": ["nPr"], "about": "Plane-wave PAW DFT on slabs in the DFT code, with no zero-point terms. A learned potential proposed the structures, r²SCAN+rVV10 converged them, and any other method is a single point on those. This sort of step missed our check against measurements. Against 4 measured apparent activation energies, of silanes with silica's OH and of water with Al–CH₃, with zero-point terms added, r²SCAN+rVV10 was off by 0.27 eV on average (31% of their mean size), and too low in 2. On the same structures the error was 0.26 eV (30%) in HSE06-D3(BJ), 0.28 eV (33%) in rev-vdW-DF2, 0.48 eV (56%) in RPBE. Of 5 differences over 0.3 eV between those cases, r²SCAN+rVV10 had the right sign in 3, and was off by 0.45 eV (55%) on average. One reference was measured in supercritical CO₂, and one is our slope through two measured rates. No barrier of a metal precursor, or on a nitride, was checked. As a rough test of energies, one molecule's ligand exchanges in r²SCAN+rVV10 released this share of a whole cycle's measured heat, which includes the film's condensation: 72% for Al₂O₃. RPBE has no dispersion term, so can put a state that dispersion binds, as it does a large adsorbed molecule, far too high. The methods' agreement is therefore also counted without it. A value “on a cluster” is a hybrid's on the slab, corrected to the named method on a cluster that is cut from it, and so isn't independent of that hybrid's."}], "members": [{"member": "OMe", "note": "Its own record lists a doubt.", "r²SCAN+rVV10": -1.08, "HSE06-D3(BJ)": -1.12, "rev-vdW-DF2": -1.0, "RPBE": -0.08, "ωB97M-V": -1.06}, {"member": "nPr", "note": "Its own record lists a doubt.", "r²SCAN+rVV10": -1.16, "CCSD(T) on a cluster": -1.17, "HSE06-D3(BJ)": -1.19, "rev-vdW-DF2": -1.05, "RPBE": 0.01, "ωB97M-V": -1.16}], "agreement": {"margin": 0.03, "all methods but RPBE and CCSD(T) on a cluster": {"on_each_member's_sign": {"agree": 2, "disagree": 0}, "on_each_pair's_order": {"agree": 1, "disagree": 0}}, "all methods": {"on_each_member's_sign": {"agree": 1, "disagree": 0, "too_close_to_tell": 1}, "on_each_pair's_order": {"agree": 0, "disagree": 1}}, "HSE06-D3(BJ) against r²SCAN+rVV10": {"on_each_member's_sign": {"agree": 2, "disagree": 0}, "on_each_pair's_order": {"agree": 1, "disagree": 0}, "mean_difference": -0.035, "mean_absolute_difference_as_percent_of_the_mean_size": 3.1, "mean_absolute_difference_in_changes_between_members_as_percent_of_their_mean_size": 12.5}, "rev-vdW-DF2 against r²SCAN+rVV10": {"on_each_member's_sign": {"agree": 2, "disagree": 0}, "on_each_pair's_order": {"agree": 1, "disagree": 0}, "mean_difference": 0.095, "mean_absolute_difference_as_percent_of_the_mean_size": 8.5, "mean_absolute_difference_in_changes_between_members_as_percent_of_their_mean_size": 37.5}, "ωB97M-V against r²SCAN+rVV10": {"on_each_member's_sign": {"agree": 2, "disagree": 0}, "on_each_pair's_order": {"agree": 1, "disagree": 0}, "mean_difference": 0.01, "mean_absolute_difference_as_percent_of_the_mean_size": 0.9, "mean_absolute_difference_in_changes_between_members_as_percent_of_their_mean_size": 25.0}, "RPBE against r²SCAN+rVV10": {"on_each_member's_sign": {"agree": 1, "disagree": 0, "too_close_to_tell": 1}, "on_each_pair's_order": {"agree": 0, "disagree": 1}, "mean_difference": 1.08, "mean_absolute_difference_as_percent_of_the_mean_size": 96.9, "mean_absolute_difference_in_changes_between_members_as_percent_of_their_mean_size": 212.5}}}, {"quantity": "the reaction energy, in eV", "methods_and_checks": [{"for": ["OMe"], "about": "Plane-wave PAW DFT on slabs in the DFT code, with no zero-point terms. A learned potential proposed the structures, r²SCAN+rVV10 converged them, and any other method is a single point on those. This sort of step missed our check against measurements. Against 4 measured apparent activation energies, of silanes with silica's OH and of water with Al–CH₃, with zero-point terms added, r²SCAN+rVV10 was off by 0.27 eV on average (31% of their mean size), and too low in 2. On the same structures the error was 0.26 eV (30%) in HSE06-D3(BJ), 0.28 eV (33%) in rev-vdW-DF2, 0.48 eV (56%) in RPBE. Of 5 differences over 0.3 eV between those cases, r²SCAN+rVV10 had the right sign in 3, and was off by 0.45 eV (55%) on average. One reference was measured in supercritical CO₂, and one is our slope through two measured rates. No barrier of a metal precursor, or on a nitride, was checked. As a rough test of energies, one molecule's ligand exchanges in r²SCAN+rVV10 released this share of a whole cycle's measured heat, which includes the film's condensation: 72% for Al₂O₃. RPBE has no dispersion term, so can put a state that dispersion binds, as it does a large adsorbed molecule, far too high. The methods' agreement is therefore also counted without it."}, {"for": ["nPr"], "about": "Plane-wave PAW DFT on slabs in the DFT code, with no zero-point terms. A learned potential proposed the structures, r²SCAN+rVV10 converged them, and any other method is a single point on those. This sort of step missed our check against measurements. Against 4 measured apparent activation energies, of silanes with silica's OH and of water with Al–CH₃, with zero-point terms added, r²SCAN+rVV10 was off by 0.27 eV on average (31% of their mean size), and too low in 2. On the same structures the error was 0.26 eV (30%) in HSE06-D3(BJ), 0.28 eV (33%) in rev-vdW-DF2, 0.48 eV (56%) in RPBE. Of 5 differences over 0.3 eV between those cases, r²SCAN+rVV10 had the right sign in 3, and was off by 0.45 eV (55%) on average. One reference was measured in supercritical CO₂, and one is our slope through two measured rates. No barrier of a metal precursor, or on a nitride, was checked. As a rough test of energies, one molecule's ligand exchanges in r²SCAN+rVV10 released this share of a whole cycle's measured heat, which includes the film's condensation: 72% for Al₂O₃. RPBE has no dispersion term, so can put a state that dispersion binds, as it does a large adsorbed molecule, far too high. The methods' agreement is therefore also counted without it. A value “on a cluster” is a hybrid's on the slab, corrected to the named method on a cluster that is cut from it, and so isn't independent of that hybrid's."}], "members": [{"member": "OMe", "note": "Its own record lists a doubt. In RPBE another of its products lies lower.", "r²SCAN+rVV10": -0.96, "HSE06-D3(BJ)": -1.07, "rev-vdW-DF2": -0.87, "RPBE": 0.0, "ωB97M-V": -1.0}, {"member": "nPr", "note": "Its own record lists a doubt.", "r²SCAN+rVV10": -2.12, "HSE06-D3(BJ)": -2.13, "rev-vdW-DF2": -1.96, "RPBE": -1.38, "ωB97M-V": -2.1}], "agreement": {"margin": 0.03, "all methods but RPBE": {"on_each_member's_sign": {"agree": 2, "disagree": 0}, "on_each_pair's_order": {"agree": 1, "disagree": 0}}, "all methods": {"on_each_member's_sign": {"agree": 1, "disagree": 0, "too_close_to_tell": 1}, "on_each_pair's_order": {"agree": 1, "disagree": 0}}, "HSE06-D3(BJ) against r²SCAN+rVV10": {"on_each_member's_sign": {"agree": 2, "disagree": 0}, "on_each_pair's_order": {"agree": 1, "disagree": 0}, "mean_difference": -0.06, "mean_absolute_difference_as_percent_of_the_mean_size": 3.9, "mean_absolute_difference_in_changes_between_members_as_percent_of_their_mean_size": 8.6}, "rev-vdW-DF2 against r²SCAN+rVV10": {"on_each_member's_sign": {"agree": 2, "disagree": 0}, "on_each_pair's_order": {"agree": 1, "disagree": 0}, "mean_difference": 0.125, "mean_absolute_difference_as_percent_of_the_mean_size": 8.1, "mean_absolute_difference_in_changes_between_members_as_percent_of_their_mean_size": 6.0}, "ωB97M-V against r²SCAN+rVV10": {"on_each_member's_sign": {"agree": 2, "disagree": 0}, "on_each_pair's_order": {"agree": 1, "disagree": 0}, "mean_difference": -0.01, "mean_absolute_difference_as_percent_of_the_mean_size": 1.9, "mean_absolute_difference_in_changes_between_members_as_percent_of_their_mean_size": 5.2}, "RPBE against r²SCAN+rVV10": {"on_each_member's_sign": {"agree": 1, "disagree": 0, "too_close_to_tell": 1}, "on_each_pair's_order": {"agree": 1, "disagree": 0}, "mean_difference": 0.85, "mean_absolute_difference_as_percent_of_the_mean_size": 55.2, "mean_absolute_difference_in_changes_between_members_as_percent_of_their_mean_size": 19.0}}}]}